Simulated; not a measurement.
{"formula": "Mg8Sn", "space_group": "I4/mmm", "property": "relaxed structure and formation energy", "method": {"name": "r²SCAN", "program": "dft", "known_error": "On alloys and other crystals with few anions or none in our tests, it missed measured formation enthalpies by 0.05 eV per atom and volumes by 1.5% on average. Its competing phases and elements may have used any of our builds. Put on one zero, their energies agreed within 0.13 meV per atom in nine of ten, but about one magnetic run in fifty ended in another state."}, "notes": ["A learned potential took the relaxation's first steps, and DFT finished it. No distortion of lower symmetry was looked for, except any that an order of spins or orbitals brings, so the crystal may be unstable against one.", "The values with spin–orbit coupling rest on a further run, with no atom moved. All the others leave it out.", "The hull is built from a list of measured and predicted phases of these elements, in the same method. Most of those were relaxed by a learned potential and then loosely by DFT, which in a few left the potential's cell as it was.", "The states at the Fermi level are averaged over about 0.1 eV.", "A label such as Mg1 counts that element's sites, in the structure's order.", "The formation energy is relative to hcp Mg and grey Sn.", "Our list of phases has no other structure of this formula, so none was compared.", "r²SCAN puts grey tin, the reference for Sn, about 0.1 eV per atom too far below white tin, the metal (against the real difference in Mehl et al., arXiv:2010.07168). So a metal's formation energy can be about 0.1 eV too high for each Sn atom, as our fit to measured intermetallics also finds, with a wide scatter. That changes its energy above the hull only where elemental Sn is a competing phase."], "values": {"formation_energy_eV_per_atom": -0.043, "energy_above_hull_meV_per_atom": 44, "cohesive_energy_eV_per_atom": 1.93, "band_gap_eV": 0.0, "states_at_fermi_level_per_eV_per_atom": 0.38, "unenhanced_sommerfeld_coefficient_mJ_per_K2_per_mol_of_atoms": 0.89, "density_g_per_cm3": 2.56, "volume_Å3_per_atom": 22.57, "magnetic_order": "none", "formation_energy_with_spin_orbit_eV_per_atom": -0.043, "band_gap_with_spin_orbit_eV": 0.0, "states_at_fermi_level_with_spin_orbit_per_eV_per_atom": 0.38, "dimensions_of_bonding": 3, "is_polar": false, "nearest_neighbours_Å": {"Mg–Mg": 3.16, "Mg–Sn": 3.16}, "neighbours": {"Mg1": "2 Sn at 3.16 Å and 10 Mg at 3.16 to 3.20 Å", "Mg2": "11 Mg (8 at 3.16, 1 at 3.19 and 2 at 3.20 Å) and 1 Sn at 3.19 Å [cuboctahedron]", "Sn": "12 Mg (8 at 3.16 and 4 at 3.19 Å) [cuboctahedron]"}, "lowest_mixture_of_other_formulas": [{"formula": "Mg", "share_of_atoms": 0.667}, {"formula": "Mg2Sn", "space_group": "Fm-3m", "share_of_atoms": 0.333, "formation_energy_eV_per_atom": -0.26, "structure_is_from": "the Materials Project"}], "energy_above_that_mixture_meV_per_atom": 44}, "structure": {"cell": {"a": 9.582, "c": 4.425}, "sites": [["Mg", "8h", 0.3338, 0.3338, 0], ["Mg", "8i", 0.3334, 0, 0], ["Sn", "2a", 0, 0, 0]], "relaxed_in": "r²SCAN", "before_relaxation": {"source": "a calculated one from the Alexandria database", "space_group": "I4/mmm", "cell": {"a": 9.579, "c": 4.514}, "sites": [["Mg", "8h", 0.3329, 0.3329, 0], ["Mg", "8i", 0.3337, 0, 0], ["Sn", "2a", 0, 0, 0]]}}, "notes_on_the_results": {"notes": ["The relaxed crystal is itself among the listed phases, one from Alexandria.", "No moments survive from a start with parallel spins."]}, "run_times": {"relaxation_and_ground_state": ["The learned potential PET-MAD, first guess at the structure, which DFT may not use (9 atoms): 12 s on 4 vCPUs (AMD EPYC).", "r²SCAN single point, 4 runs (9 atoms): from 7 s (160 k-points, light settings) to 18 s (648 k-points) on 4 vCPUs (AMD EPYC), summing to 43 s.", "r²SCAN relaxation (9 atoms, 180 k-points, 5 steps): 15 s on 4 vCPUs (AMD EPYC).", "r²SCAN relaxation (9 atoms, 648 k-points, 5 steps): 12 s on 16 vCPUs (AMD EPYC).", "r²SCAN single point with band energies (9 atoms, 320 k-points, bands at 129 k-points): 8 s on 16 vCPUs (AMD EPYC).", "r²SCAN single point with density of states (9 atoms, 81 k-points, 648-point k-mesh for the density of states): 12 s on 4 vCPUs (AMD EPYC).", "r²SCAN+SOC single point with density of states (9 atoms, 81 k-points, 648-point k-mesh for the density of states): 12 s on 16 vCPUs (AMD EPYC).", "Together these used 14 vCPU-minutes."]}}